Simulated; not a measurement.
{"series": "A free film of polar orthorhombic (Pca2₁) HfO2 with (010) faces, 6 layers of cations thick, at its crystal's own lattice, with n × (H2O taken up) on each face of the cell", "what_changes": "the number n", "about": "These values are gathered from the members' own records, and the series may have further members that aren't given here. A pair of members is compared in the methods that have both. The methods disagree on it if two put it in opposite orders, each by more than any stated margin, and it's otherwise too close to tell if one is within that margin. Signs are counted likewise. A percentage is null where the mean size is within the margin. Agreement between methods doesn't show that they're right.", "quantities": [{"quantity": "the mean surface energy of its two faces, against free H2O at 0 K, in J/m²", "methods_and_checks": ["Single points, in VASP unless another code is named, on r²SCAN+rVV10 structures that the learned potential PET-MAD searched, at 0 K with static nuclei. One-shot HSE06 is HSE06's energy and levels on r²SCAN+rVV10's orbitals, without self-consistency. r²SCAN+rVV10's adsorption energies of water, with no vibrations, against 10 heats measured on oxides' powders: 39% off on average (our mark is 25%), and 10 are too large in size; the changes between them are 59% off (mark 50%), and 26 of 33 go the right way. This missed our marks. r²SCAN+rVV10's adsorption energies of water and ammonia, with no vibrations, against 6 from thermal desorption off single faces of TiO2 and MgO: 24% off on average (our mark is 25%), and 5 are too large in size; the changes between them are 40% off (mark 50%), and 6 of 6 go the right way. This met our marks. r²SCAN+rVV10's surface energies with water, against 7 measured on powders: 62% off on average (our mark is 25%), and 0 are too large in size; the changes between them are 92% off (mark 50%), and 13 of 17 go the right way. This missed our marks. A search with twice the effort, from another seed, found a lower form, by over 0.02 J/m², in 3 of 34 films with an ending or moved ions that keep their phase. The largest gain was 0.09 J/m², or 8% of their mean surface energy. The records give the forms so found, but a film with no such start may have missed as much."], "members": [{"member": "n = 1", "note": "The bare film that its change counts from is only metastable, 0.44 J/m² over one that has left the phase, in r²SCAN+rVV10.", "r²SCAN+rVV10": 1.03, "r²SCAN": 0.866, "PBEsol": 0.748, "LDA": 0.723, "one-shot HSE06": 0.821, "HSE06": 0.814}, {"member": "n = 2", "note": "The bare film that its change counts from is only metastable, 0.44 J/m² over one that has left the phase, in r²SCAN+rVV10.", "r²SCAN+rVV10": -0.138, "r²SCAN": -0.183, "PBEsol": -0.198, "LDA": -0.496, "one-shot HSE06": -0.066, "HSE06": -0.071}, {"member": "n = 3", "note": "The bare film that its change counts from is only metastable, 0.44 J/m² over one that has left the phase, in r²SCAN+rVV10. Some of its molecules are on no cation, and its levels depend on how those are turned, so they aren't compared.", "r²SCAN+rVV10": -0.552, "r²SCAN": -0.526, "PBEsol": -0.589, "LDA": -1.07, "one-shot HSE06": -0.332, "HSE06": -0.341}, {"member": "n = 4", "note": "The bare film that its change counts from is only metastable, 0.44 J/m² over one that has left the phase, in r²SCAN+rVV10. Some of its molecules are on no cation, and its levels depend on how those are turned, so they aren't compared.", "r²SCAN+rVV10": -1.05, "r²SCAN": -0.947, "PBEsol": -1.106, "LDA": -1.856, "one-shot HSE06": -0.663, "HSE06": -0.677}], "agreement": {"margin": 0.02, "all methods": {"on_each_member's_sign": {"agree": 4, "disagree": 0}, "on_each_pair's_order": {"agree": 6, "disagree": 0}}, "r²SCAN against r²SCAN+rVV10": {"on_each_member's_sign": {"agree": 4, "disagree": 0}, "on_each_pair's_order": {"agree": 6, "disagree": 0}, "mean_difference": -0.02, "mean_absolute_difference_as_percent_of_the_mean_size": 12.2, "mean_absolute_difference_in_changes_between_members_as_percent_of_their_mean_size": 13.1}, "PBEsol against r²SCAN+rVV10": {"on_each_member's_sign": {"agree": 4, "disagree": 0}, "on_each_pair's_order": {"agree": 6, "disagree": 0}, "mean_difference": -0.109, "mean_absolute_difference_as_percent_of_the_mean_size": 15.7, "mean_absolute_difference_in_changes_between_members_as_percent_of_their_mean_size": 11.1}, "LDA against r²SCAN+rVV10": {"on_each_member's_sign": {"agree": 4, "disagree": 0}, "on_each_pair's_order": {"agree": 6, "disagree": 0}, "mean_difference": -0.497, "mean_absolute_difference_as_percent_of_the_mean_size": 71.8, "mean_absolute_difference_in_changes_between_members_as_percent_of_their_mean_size": 24.9}, "one-shot HSE06 against r²SCAN+rVV10": {"on_each_member's_sign": {"agree": 4, "disagree": 0}, "on_each_pair's_order": {"agree": 6, "disagree": 0}, "mean_difference": 0.117, "mean_absolute_difference_as_percent_of_the_mean_size": 32.1, "mean_absolute_difference_in_changes_between_members_as_percent_of_their_mean_size": 29.1}, "HSE06 against r²SCAN+rVV10": {"on_each_member's_sign": {"agree": 4, "disagree": 0}, "on_each_pair's_order": {"agree": 6, "disagree": 0}, "mean_difference": 0.109, "mean_absolute_difference_as_percent_of_the_mean_size": 31.3, "mean_absolute_difference_in_changes_between_members_as_percent_of_their_mean_size": 28.7}}}, {"quantity": "the film's energy over the compound's usual crystal, against free H2O at 0 K, in meV per cation", "methods_and_checks": ["Single points, in VASP unless another code is named, on r²SCAN+rVV10 structures that the learned potential PET-MAD searched, at 0 K with static nuclei. One-shot HSE06 is HSE06's energy and levels on r²SCAN+rVV10's orbitals, without self-consistency. r²SCAN+rVV10's adsorption energies of water, with no vibrations, against 10 heats measured on oxides' powders: 39% off on average (our mark is 25%), and 10 are too large in size; the changes between them are 59% off (mark 50%), and 26 of 33 go the right way. This missed our marks. r²SCAN+rVV10's adsorption energies of water and ammonia, with no vibrations, against 6 from thermal desorption off single faces of TiO2 and MgO: 24% off on average (our mark is 25%), and 5 are too large in size; the changes between them are 40% off (mark 50%), and 6 of 6 go the right way. This met our marks. r²SCAN+rVV10's surface energies with water, against 7 measured on powders: 62% off on average (our mark is 25%), and 0 are too large in size; the changes between them are 92% off (mark 50%), and 13 of 17 go the right way. This missed our marks. A search with twice the effort, from another seed, found a lower form, by over 0.02 J/m², in 3 of 34 films with an ending or moved ions that keep their phase. The largest gain was 0.09 J/m², or 8% of their mean surface energy. The records give the forms so found, but a film with no such start may have missed as much."], "members": [{"member": "n = 1", "note": "The bare film that its change counts from is only metastable, 0.44 J/m² over one that has left the phase, in r²SCAN+rVV10.", "r²SCAN+rVV10": 326.7, "r²SCAN": 298.9, "PBEsol": 264.8, "LDA": 246.4, "one-shot HSE06": 296.5, "HSE06": 295.2}, {"member": "n = 2", "note": "The bare film that its change counts from is only metastable, 0.44 J/m² over one that has left the phase, in r²SCAN+rVV10.", "r²SCAN+rVV10": 7.0, "r²SCAN": 11.5, "PBEsol": 5.7, "LDA": -87.2, "one-shot HSE06": 53.7, "HSE06": 52.9}, {"member": "n = 3", "note": "The bare film that its change counts from is only metastable, 0.44 J/m² over one that has left the phase, in r²SCAN+rVV10. Some of its molecules are on no cation, and its levels depend on how those are turned, so they aren't compared.", "r²SCAN+rVV10": -106.5, "r²SCAN": -82.3, "PBEsol": -101.2, "LDA": -244.3, "one-shot HSE06": -19.2, "HSE06": -21.0}, {"member": "n = 4", "note": "The bare film that its change counts from is only metastable, 0.44 J/m² over one that has left the phase, in r²SCAN+rVV10. Some of its molecules are on no cation, and its levels depend on how those are turned, so they aren't compared.", "r²SCAN+rVV10": -242.8, "r²SCAN": -197.6, "PBEsol": -242.8, "LDA": -459.8, "one-shot HSE06": -109.7, "HSE06": -113.0}], "agreement": {"margin": 3.0, "all methods": {"on_each_member's_sign": {"agree": 3, "disagree": 1}, "on_each_pair's_order": {"agree": 6, "disagree": 0}}, "r²SCAN against r²SCAN+rVV10": {"on_each_member's_sign": {"agree": 4, "disagree": 0}, "on_each_pair's_order": {"agree": 6, "disagree": 0}, "mean_difference": 11.5, "mean_absolute_difference_as_percent_of_the_mean_size": 14.9, "mean_absolute_difference_in_changes_between_members_as_percent_of_their_mean_size": 13.1}, "PBEsol against r²SCAN+rVV10": {"on_each_member's_sign": {"agree": 4, "disagree": 0}, "on_each_pair's_order": {"agree": 6, "disagree": 0}, "mean_difference": -14.5, "mean_absolute_difference_as_percent_of_the_mean_size": 10.0, "mean_absolute_difference_in_changes_between_members_as_percent_of_their_mean_size": 11.1}, "LDA against r²SCAN+rVV10": {"on_each_member's_sign": {"agree": 3, "disagree": 1}, "on_each_pair's_order": {"agree": 6, "disagree": 0}, "mean_difference": -132.0, "mean_absolute_difference_as_percent_of_the_mean_size": 77.5, "mean_absolute_difference_in_changes_between_members_as_percent_of_their_mean_size": 24.9}, "one-shot HSE06 against r²SCAN+rVV10": {"on_each_member's_sign": {"agree": 4, "disagree": 0}, "on_each_pair's_order": {"agree": 6, "disagree": 0}, "mean_difference": 59.2, "mean_absolute_difference_as_percent_of_the_mean_size": 43.5, "mean_absolute_difference_in_changes_between_members_as_percent_of_their_mean_size": 29.1}, "HSE06 against r²SCAN+rVV10": {"on_each_member's_sign": {"agree": 4, "disagree": 0}, "on_each_pair's_order": {"agree": 6, "disagree": 0}, "mean_difference": 57.4, "mean_absolute_difference_as_percent_of_the_mean_size": 42.9, "mean_absolute_difference_in_changes_between_members_as_percent_of_their_mean_size": 28.7}}}, {"quantity": "the film's gap, in eV", "methods_and_checks": ["Single points, in VASP unless another code is named, on r²SCAN+rVV10 structures that the learned potential PET-MAD searched, at 0 K with static nuclei. One-shot HSE06 is HSE06's energy and levels on r²SCAN+rVV10's orbitals, without self-consistency. The crystals' ionisation energies in HSE06, one-shot or self-consistent, against 9 from photoemission on oxides and GaN: 7% off on average (our mark is 10%), and 3 are too large in size; the changes between them are 71% off (mark 50%), and 24 of 27 go the right way. This missed our marks. A search with twice the effort, from another seed, found a lower form, by over 0.02 J/m², in 3 of 34 films with an ending or moved ions that keep their phase. The largest gain was 0.09 J/m², or 8% of their mean surface energy. The records give the forms so found, but a film with no such start may have missed as much. With hydrogen on the faces, the levels depend on which of several nearly tied arrangements is lowest. In 33 of our first 94 watered films with several forms, those within 0.1 eV of each other differed by over 0.5 eV in the vacuum's step, and by up to 1.9 eV, or 30% of an ionisation energy. One-shot gaps are wider than self-consistent ones by 10% in TiO2, 32% in CeO2, and within 5% of them in our other compounds that had both."], "members": [{"member": "n = 1", "note": "The bare film that its change counts from is only metastable, 0.44 J/m² over one that has left the phase, in r²SCAN+rVV10.", "r²SCAN+rVV10": 4.85, "one-shot HSE06": 6.13, "HSE06": 6.02}, {"member": "n = 2", "note": "The bare film that its change counts from is only metastable, 0.44 J/m² over one that has left the phase, in r²SCAN+rVV10.", "r²SCAN+rVV10": 5.04, "one-shot HSE06": 6.38, "HSE06": 6.25}, {"member": "n = 3", "note": "The bare film that its change counts from is only metastable, 0.44 J/m² over one that has left the phase, in r²SCAN+rVV10. Some of its molecules are on no cation, and its levels depend on how those are turned, so they aren't compared."}, {"member": "n = 4", "note": "The bare film that its change counts from is only metastable, 0.44 J/m² over one that has left the phase, in r²SCAN+rVV10. Some of its molecules are on no cation, and its levels depend on how those are turned, so they aren't compared."}], "agreement": {"margin": 0.05, "all methods": {"on_each_member's_sign": {"agree": 2, "disagree": 0}, "on_each_pair's_order": {"agree": 1, "disagree": 0}}, "one-shot HSE06 against r²SCAN+rVV10": {"on_each_member's_sign": {"agree": 2, "disagree": 0}, "on_each_pair's_order": {"agree": 1, "disagree": 0}, "mean_difference": 1.31, "mean_absolute_difference_as_percent_of_the_mean_size": 26.5, "mean_absolute_difference_in_changes_between_members_as_percent_of_their_mean_size": 31.6}, "HSE06 against r²SCAN+rVV10": {"on_each_member's_sign": {"agree": 2, "disagree": 0}, "on_each_pair's_order": {"agree": 1, "disagree": 0}, "mean_difference": 1.19, "mean_absolute_difference_as_percent_of_the_mean_size": 24.1, "mean_absolute_difference_in_changes_between_members_as_percent_of_their_mean_size": 21.1}}}, {"quantity": "the crystal's ionisation energy through the film's faces, as their mean, in eV", "methods_and_checks": ["Single points, in VASP unless another code is named, on r²SCAN+rVV10 structures that the learned potential PET-MAD searched, at 0 K with static nuclei. One-shot HSE06 is HSE06's energy and levels on r²SCAN+rVV10's orbitals, without self-consistency. The crystals' ionisation energies in HSE06, one-shot or self-consistent, against 9 from photoemission on oxides and GaN: 7% off on average (our mark is 10%), and 3 are too large in size; the changes between them are 71% off (mark 50%), and 24 of 27 go the right way. This missed our marks. A search with twice the effort, from another seed, found a lower form, by over 0.02 J/m², in 3 of 34 films with an ending or moved ions that keep their phase. The largest gain was 0.09 J/m², or 8% of their mean surface energy. The records give the forms so found, but a film with no such start may have missed as much. With hydrogen on the faces, the levels depend on which of several nearly tied arrangements is lowest. In 33 of our first 94 watered films with several forms, those within 0.1 eV of each other differed by over 0.5 eV in the vacuum's step, and by up to 1.9 eV, or 30% of an ionisation energy. One-shot gaps are wider than self-consistent ones by 10% in TiO2, 32% in CeO2, and within 5% of them in our other compounds that had both."], "members": [{"member": "n = 1", "note": "The bare film that its change counts from is only metastable, 0.44 J/m² over one that has left the phase, in r²SCAN+rVV10.", "r²SCAN+rVV10": 6.97, "one-shot HSE06": 7.72, "HSE06": 7.76}, {"member": "n = 2", "note": "The bare film that its change counts from is only metastable, 0.44 J/m² over one that has left the phase, in r²SCAN+rVV10.", "r²SCAN+rVV10": 7.26, "one-shot HSE06": 8.02, "HSE06": 8.06}, {"member": "n = 3", "note": "The bare film that its change counts from is only metastable, 0.44 J/m² over one that has left the phase, in r²SCAN+rVV10. Some of its molecules are on no cation, and its levels depend on how those are turned, so they aren't compared."}, {"member": "n = 4", "note": "The bare film that its change counts from is only metastable, 0.44 J/m² over one that has left the phase, in r²SCAN+rVV10. Some of its molecules are on no cation, and its levels depend on how those are turned, so they aren't compared."}], "agreement": {"margin": 0.05, "all methods": {"on_each_member's_sign": {"agree": 2, "disagree": 0}, "on_each_pair's_order": {"agree": 1, "disagree": 0}}, "one-shot HSE06 against r²SCAN+rVV10": {"on_each_member's_sign": {"agree": 2, "disagree": 0}, "on_each_pair's_order": {"agree": 1, "disagree": 0}, "mean_difference": 0.755, "mean_absolute_difference_as_percent_of_the_mean_size": 10.6, "mean_absolute_difference_in_changes_between_members_as_percent_of_their_mean_size": 3.4}, "HSE06 against r²SCAN+rVV10": {"on_each_member's_sign": {"agree": 2, "disagree": 0}, "on_each_pair's_order": {"agree": 1, "disagree": 0}, "mean_difference": 0.795, "mean_absolute_difference_as_percent_of_the_mean_size": 11.2, "mean_absolute_difference_in_changes_between_members_as_percent_of_their_mean_size": 3.4}}}, {"quantity": "the energy of the change from the bare film, against free H2O at 0 K, in eV for each (H2O taken up)", "methods_and_checks": ["Single points, in VASP unless another code is named, on r²SCAN+rVV10 structures that the learned potential PET-MAD searched, at 0 K with static nuclei. One-shot HSE06 is HSE06's energy and levels on r²SCAN+rVV10's orbitals, without self-consistency. r²SCAN+rVV10's adsorption energies of water, with no vibrations, against 10 heats measured on oxides' powders: 39% off on average (our mark is 25%), and 10 are too large in size; the changes between them are 59% off (mark 50%), and 26 of 33 go the right way. This missed our marks. r²SCAN+rVV10's adsorption energies of water and ammonia, with no vibrations, against 6 from thermal desorption off single faces of TiO2 and MgO: 24% off on average (our mark is 25%), and 5 are too large in size; the changes between them are 40% off (mark 50%), and 6 of 6 go the right way. This met our marks. r²SCAN+rVV10's surface energies with water, against 7 measured on powders: 62% off on average (our mark is 25%), and 0 are too large in size; the changes between them are 92% off (mark 50%), and 13 of 17 go the right way. This missed our marks. A search with twice the effort, from another seed, found a lower form, by over 0.02 J/m², in 3 of 34 films with an ending or moved ions that keep their phase. The largest gain was 0.09 J/m², or 8% of their mean surface energy. The records give the forms so found, but a film with no such start may have missed as much."], "members": [{"member": "n = 1", "note": "The bare film that its change counts from is only metastable, 0.44 J/m² over one that has left the phase, in r²SCAN+rVV10.", "r²SCAN+rVV10": -2.136, "r²SCAN": -1.994, "PBEsol": -1.918, "LDA": -2.314, "one-shot HSE06": -1.829, "HSE06": -1.831}, {"member": "n = 2", "note": "The bare film that its change counts from is only metastable, 0.44 J/m² over one that has left the phase, in r²SCAN+rVV10.", "r²SCAN+rVV10": -2.027, "r²SCAN": -1.859, "PBEsol": -1.736, "LDA": -2.158, "one-shot HSE06": -1.643, "HSE06": -1.642}, {"member": "n = 3", "note": "The bare film that its change counts from is only metastable, 0.44 J/m² over one that has left the phase, in r²SCAN+rVV10. Some of its molecules are on no cation, and its levels depend on how those are turned, so they aren't compared.", "r²SCAN+rVV10": -1.578, "r²SCAN": -1.427, "PBEsol": -1.371, "LDA": -1.753, "one-shot HSE06": -1.241, "HSE06": -1.243}, {"member": "n = 4", "note": "The bare film that its change counts from is only metastable, 0.44 J/m² over one that has left the phase, in r²SCAN+rVV10. Some of its molecules are on no cation, and its levels depend on how those are turned, so they aren't compared.", "r²SCAN+rVV10": -1.388, "r²SCAN": -1.243, "PBEsol": -1.241, "LDA": -1.638, "one-shot HSE06": -1.067, "HSE06": -1.07}], "agreement": {"margin": 0.03, "all methods": {"on_each_member's_sign": {"agree": 4, "disagree": 0}, "on_each_pair's_order": {"agree": 6, "disagree": 0}}, "r²SCAN against r²SCAN+rVV10": {"on_each_member's_sign": {"agree": 4, "disagree": 0}, "on_each_pair's_order": {"agree": 6, "disagree": 0}, "mean_difference": 0.152, "mean_absolute_difference_as_percent_of_the_mean_size": 8.5, "mean_absolute_difference_in_changes_between_members_as_percent_of_their_mean_size": 3.1}, "PBEsol against r²SCAN+rVV10": {"on_each_member's_sign": {"agree": 4, "disagree": 0}, "on_each_pair's_order": {"agree": 6, "disagree": 0}, "mean_difference": 0.216, "mean_absolute_difference_as_percent_of_the_mean_size": 12.1, "mean_absolute_difference_in_changes_between_members_as_percent_of_their_mean_size": 16.5}, "LDA against r²SCAN+rVV10": {"on_each_member's_sign": {"agree": 4, "disagree": 0}, "on_each_pair's_order": {"agree": 6, "disagree": 0}, "mean_difference": -0.183, "mean_absolute_difference_as_percent_of_the_mean_size": 10.3, "mean_absolute_difference_in_changes_between_members_as_percent_of_their_mean_size": 13.4}, "one-shot HSE06 against r²SCAN+rVV10": {"on_each_member's_sign": {"agree": 4, "disagree": 0}, "on_each_pair's_order": {"agree": 6, "disagree": 0}, "mean_difference": 0.337, "mean_absolute_difference_as_percent_of_the_mean_size": 18.9, "mean_absolute_difference_in_changes_between_members_as_percent_of_their_mean_size": 9.2}, "HSE06 against r²SCAN+rVV10": {"on_each_member's_sign": {"agree": 4, "disagree": 0}, "on_each_pair's_order": {"agree": 6, "disagree": 0}, "mean_difference": 0.336, "mean_absolute_difference_as_percent_of_the_mean_size": 18.8, "mean_absolute_difference_in_changes_between_members_as_percent_of_their_mean_size": 9.5}}}, {"quantity": "the mean surface stress, in N/m", "methods_and_checks": ["Single points, in VASP unless another code is named, on r²SCAN+rVV10 structures that the learned potential PET-MAD searched, at 0 K with static nuclei. One-shot HSE06 is HSE06's energy and levels on r²SCAN+rVV10's orbitals, without self-consistency. It hasn't been checked against measurements. A search with twice the effort, from another seed, found a lower form, by over 0.02 J/m², in 3 of 34 films with an ending or moved ions that keep their phase. The largest gain was 0.09 J/m², or 8% of their mean surface energy. The records give the forms so found, but a film with no such start may have missed as much."], "members": [{"member": "n = 1", "note": "The bare film that its change counts from is only metastable, 0.44 J/m² over one that has left the phase, in r²SCAN+rVV10.", "r²SCAN+rVV10": -1.04}, {"member": "n = 2", "note": "The bare film that its change counts from is only metastable, 0.44 J/m² over one that has left the phase, in r²SCAN+rVV10.", "r²SCAN+rVV10": -1.53}, {"member": "n = 3", "note": "The bare film that its change counts from is only metastable, 0.44 J/m² over one that has left the phase, in r²SCAN+rVV10. Some of its molecules are on no cation, and its levels depend on how those are turned, so they aren't compared.", "r²SCAN+rVV10": -1.3}, {"member": "n = 4", "note": "The bare film that its change counts from is only metastable, 0.44 J/m² over one that has left the phase, in r²SCAN+rVV10. Some of its molecules are on no cation, and its levels depend on how those are turned, so they aren't compared.", "r²SCAN+rVV10": -2.43}]}, {"quantity": "the polar shift in the film's middle, as a percentage of the crystal's", "methods_and_checks": ["Single points, in VASP unless another code is named, on r²SCAN+rVV10 structures that the learned potential PET-MAD searched, at 0 K with static nuclei. One-shot HSE06 is HSE06's energy and levels on r²SCAN+rVV10's orbitals, without self-consistency. It hasn't been checked against measurements. A search with twice the effort, from another seed, found a lower form, by over 0.02 J/m², in 3 of 34 films with an ending or moved ions that keep their phase. The largest gain was 0.09 J/m², or 8% of their mean surface energy. The records give the forms so found, but a film with no such start may have missed as much. With hydrogen on the faces, the levels depend on which of several nearly tied arrangements is lowest. In 33 of our first 94 watered films with several forms, those within 0.1 eV of each other differed by over 0.5 eV in the vacuum's step, and by up to 1.9 eV, or 30% of an ionisation energy."], "members": [{"member": "n = 1", "note": "The bare film that its change counts from is only metastable, 0.44 J/m² over one that has left the phase, in r²SCAN+rVV10.", "r²SCAN+rVV10": 103.0}, {"member": "n = 2", "note": "The bare film that its change counts from is only metastable, 0.44 J/m² over one that has left the phase, in r²SCAN+rVV10.", "r²SCAN+rVV10": 104.0}, {"member": "n = 3", "note": "The bare film that its change counts from is only metastable, 0.44 J/m² over one that has left the phase, in r²SCAN+rVV10. Some of its molecules are on no cation, and its levels depend on how those are turned, so they aren't compared.", "r²SCAN+rVV10": 104.0}, {"member": "n = 4", "note": "The bare film that its change counts from is only metastable, 0.44 J/m² over one that has left the phase, in r²SCAN+rVV10. Some of its molecules are on no cation, and its levels depend on how those are turned, so they aren't compared.", "r²SCAN+rVV10": 104.0}]}]}